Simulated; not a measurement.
{"fragment": "O2", "formula": "O2", "covered_by": "CH2CHCH2*, 3 in the cell, or 2.8 a nm²", "face": "Rh(211)", "about": "Part of a network of reactions for the thermal atomic layer deposition of Rh on itself. The slab was cut from the crystal at rev-vdW-DF2's lattice (a = 3.811 Å), and is 8.4 Å thick, with its lowest 50% of atoms held. It has (111) terraces three atoms wide, between (100) steps. In rev-vdW-DF2's tests of this slab with Cl, CO and an adatom, a finer k-mesh than the energies' moved an energy of adsorption by up to 0.02 eV (1.3%), a wider cell (where the site was the same) by 0.006 eV (0.4%), and more held layers by 0.03 eV (1.7%), where the percentages are of those energies' mean size. The clean slab has no moment in rev-vdW-DF2, but r²SCAN+rVV10 has a magnetic state that is 2 meV an atom lower, which isn't used.", "method": "Plane-wave PAW DFT in our DFT code. rev-vdW-DF2 made the structures and vibrations, from starts that learned potentials proposed, and r²SCAN+rVV10, optB88-vdW and RPBE are single points on those structures. optB88-vdW is close kin to rev-vdW-DF2, so their agreement shows little. RPBE has no dispersion, so it binds large fragments too weakly, to the slab and to each other. A star marks what is adsorbed. Energies are electronic, with no zero-point energy unless they say so. PET-MAD ran with D3 dispersion. The slab is Rh72, with its lowest 36 atoms held, in a cell of 1.07 nm² by 25 Å, with a dipole correction. Its k-mesh is 2×2 shifted for structures and 3×3 for energies, which are extrapolated from a Gaussian smearing of 0.2 eV. Each energy had a search for lower electronic states. rev-vdW-DF2's also tested for a magnet, and the other methods have spin only where it found one. In a bond or a structure the slab's atoms are marked (s) and the layer's (l), and z is from the slab's highest atom under the layer alone. Atoms count as bonded within 1.22 times the sum of their covalent radii plus 0.1 Å, and hollows of different stacking aren't told apart. Wavenumbers are with the slab held still, so by the reduced mass the stretch of a bond to one of its atoms is too low, by up to about half where that atom is much the lighter. The layer is held still too, so the stretch of a heavy atom's bond to one of its light atoms can be several times too low. The layer's copies are spectators, and whatever the equation names is added to them. Every structure has that same count, which stay whole on the slab but are arranged anew, and its energy is taken against the layer alone, as its own search arranged it, which needn't be the lowest way. What is added can squeeze the spectators into the rest of a small cell, which can cost more than on a wide face at this coverage. Only a metal atom that is added, bare or in a complex, may bond to spectators, and not if one of its ligands is their like. Any other bond to one counts as another species, and so as another step. Whether such a layer would form, or last at a process's temperature, isn't tested here.", "the_layer_alone_in_rev-vdW-DF2": {"copies_by_their_bonds": {"C to 1 Rh (×3)": 3}}, "known_errors": ["Against 9 binding energies of H, O and small molecules on Ru, Rh and Ir, derived from measurements, the mean absolute error was 0.33 eV (29% of the mean size) in rev-vdW-DF2, 0.49 (43%) in r²SCAN+rVV10, 0.33 (29%) in optB88-vdW and 0.29 (25%) in RPBE. In rev-vdW-DF2, all of them were too strong. RPBE's error is mostly that of NH₃ and two alkanes, which it binds too weakly or not at all. In rev-vdW-DF2, 7 differences between them of over 0.2 eV (0.61 on average) were 25% off, and 100% had the right sign. So rev-vdW-DF2 missed our pass mark (0.2 eV and 25%, with differences under 50% off and 85% right in sign). Trends between faces are barely tested. No measured case had a halogen, a precursor or a large ligand, or was on Mo or a compound.", "That check is of clean faces. Among spectators only two values were checked, water's binding among O on Ru and CO's barrier to burning among O on Rh (with 0.44 of a layer, against the measured 0.5), and the mean absolute error was 0.18 eV (20% of the mean size) in rev-vdW-DF2, 0.33 (37%) in r²SCAN+rVV10, 0.18 (21%) in optB88-vdW and 0.27 (30%) in RPBE. These are too few for a pass.", "A lower arrangement may exist. A fragment that is no step's reactant has seldom had such a start.", "Of 161 random states and tops on covered faces, a search twice as long from another seed found one lower by over 0.1 eV for 29 (18%), by 1.12 eV at most, and only a higher one for 25. It found one for 1 of the 2 that had none.", "In 14 random cases with no spin in the narrower cells, VASP's r²SCAN+rVV10 gave the saddles' heights over their two ends within 0.008 eV of this program's on average (1.0% of their mean size), and 0.04 eV at worst."], "search": "The learned potential PET-MAD relaxed 56 starts, and then 32 changes to the lowest. The starts brought the free molecule down onto the layer or into a hole in it, or took its poses from the clean face, so a lower form may lie behind a barrier. Some were set aside, as it broke up (3 starts). Another learned potential relaxed the lowest again. DFT relaxed 5 of the proposed structures.", "reaction": "O2(g) → O2*", "its_energy_eV": {"covered": {"rev-vdW-DF2": -1.93, "r²SCAN+rVV10": -1.86, "optB88-vdW": -2.0, "RPBE": -1.02, "range": "0.98 eV, 58% of their mean size (0.14 eV without RPBE)", "signs": "agree"}, "clean": {"rev-vdW-DF2": -2.22, "r²SCAN+rVV10": -2.15, "optB88-vdW": -2.24, "RPBE": -1.64}}, "rise_from_the_clean_face_eV": {"rev-vdW-DF2": 0.29, "r²SCAN+rVV10": 0.29, "optB88-vdW": 0.24, "RPBE": 0.61, "range": "0.37 eV, 103% of their mean size (0.05 eV without RPBE)", "signs": "agree"}, "in_rev-vdW-DF2": {"bonded": "O to 1 Rh (×2)", "bonded_on_the_clean_face": "O to 1 Rh (×2)", "bonds_to_the_slab_Å": {"O1–Rh(s)": [1.95], "O2–Rh(s)": [1.94]}, "own_bonds_Å": {"O1–O2": 1.39}, "bader_charge_e": -0.73, "bader_charges_e": {"O1": -0.37, "O2": -0.36}, "work_function_eV": {"the_layer_alone": 4.25, "with_it": 4.6}, "wavenumbers_cm-1": "95 234 250 437 505 772", "to_the_nearest_spectators_Å": ["O2–H(l) 2.40", "O1–H(l) 2.44", "O1–H(l) 2.46"], "structure_Å": "O1 0.00 0.00 1.76; O2 -1.12 0.83 1.77; Rh(s) 0.23 -0.73 -0.03; Rh(s) -1.89 0.90 -0.01; H(l) -3.28 1.63 2.46; H(l) 2.01 -1.25 2.35; H(l) -1.95 -1.49 1.93"}, "doubts": ["Some of these results are doubtful; see the notes after them."], "notes_on_the_results": {"doubts": ["In rev-vdW-DF2 1 of 4 starts of O2* on the clean face didn't stay as they were. The lowest of those became 2 O*, 1.84 eV below the given state, which may be short-lived.", "On PET-MAD 7 of 40 starts of O2* on the clean face broke up, so it may split as it lands. Its state is only the lowest that stayed whole."]}, "run_times": ["a search for a fragment's layers with the learned potential PET-MAD (152 atoms): 5,100 s on 16 vCPUs (AMD EPYC).", "anneals by molecular dynamics, and relaxations with a learned potential, and not DFT (96 atoms): 37 s on one shared H100.", "relaxations with a learned potential, and not DFT, 2 runs (96 to 98 atoms): 2 to 3 s each on one shared H100.", "rev-vdW-DF2 relaxation of a slab in our DFT code, 9 runs (96 to 98 atoms): 194 to 812 s each on 16 vCPUs (AMD EPYC, Intel Xeon).", "rev-vdW-DF2 single point on a slab in our DFT code, with a search for lower electronic states, 4 runs (96 to 98 atoms): 27 to 535 s each on 16 vCPUs (AMD EPYC, Intel Xeon).", "a search for a fragment's poses with the learned potential PET-MAD (74 atoms): 314 s on 16 vCPUs (Intel Xeon).", "a search for a fragment's poses among spectators with the learned potential PET-MAD (98 atoms): 360 s on 16 vCPUs (Intel Xeon).", "r²SCAN+rVV10 single point on a slab in our DFT code, with a search for lower electronic states, 2 runs (96 to 98 atoms): 517 to 528 s each on 16 vCPUs (Intel Xeon).", "optB88-vdW single point on a slab in our DFT code, with a search for lower electronic states, 2 runs (96 to 98 atoms): 59 to 161 s each on 16 vCPUs (AMD EPYC, Intel Xeon).", "RPBE single point on a slab in our DFT code, with a search for lower electronic states, 2 runs (96 to 98 atoms): 41 to 71 s each on 16 vCPUs (AMD EPYC, Intel Xeon).", "rev-vdW-DF2 force constants of an adsorbate by finite differences in our DFT code (98 atoms): 694 s on 16 vCPUs (Intel Xeon)."]}